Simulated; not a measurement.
{"formula": "HfZr14Ti", "space_group": "Amm2", "property": "electric field gradients and quadrupole couplings", "method": {"name": "r²SCAN", "program": "dft", "known_error": "In our tests on 74 crystals, none a known magnet or with a U, 83 quadrupole couplings lay typically 10% from the measured ones, but small ones can be far off, and in four salts with nearly degenerate d orbitals Fe's Mössbauer splittings were mostly 1.6 to 3 times too large."}, "notes": ["The gradients are for atoms at rest. Vzz is the tensor's principal value of largest size. A coupling is the size of eQVzz/h, for the isotope's tabulated quadrupole moment Q (Stone, IAEA, INDC(NDS)-0833, 2021). A site's number counts its element's sites in the structure's order.", "Spin–orbit coupling is left out, which can move the gradients at and beside Hf. In our tests it moved some heavy elements' by next to nothing, and Bi's in Bi₂Se₃ by over half.", "The gradients are those of the magnetic state, whose order, uneven filling of the orbitals or slight distortion can give a site a gradient or an asymmetry that the structure's symmetry forbids. Where it makes a site's atoms differ, the largest is given. An NQR line leaves out the hyperfine field of that order, which would split it.", "The remaining notes are on the crystal's structure and ground state.", "r²SCAN can give a metal moments that are too large, or that the real one lacks, and can choose the wrong order."], "caution": "Some of these results are doubtful; see the notes after them.", "values": {"sites": {"Hf": {"Vzz_1e21_V_per_m2": -4.25, "asymmetry": 0.15, "isotope": "177Hf", "quadrupole_coupling_size_MHz": 346, "highest_NQR_line_MHz": 74.0}, "Zr1": {"Vzz_1e21_V_per_m2": 2.96, "asymmetry": 0.37, "isotope": "91Zr", "quadrupole_coupling_size_MHz": 12.6, "highest_NQR_line_MHz": 3.68}, "Zr2": {"Vzz_1e21_V_per_m2": 0.76, "asymmetry": 0.43, "isotope": "91Zr", "quadrupole_coupling_size_MHz": 3.24, "highest_NQR_line_MHz": 0.939}, "Zr3": {"Vzz_1e21_V_per_m2": 0.68, "asymmetry": 0.37, "isotope": "91Zr", "quadrupole_coupling_size_MHz": 2.91, "highest_NQR_line_MHz": 0.851}, "Zr4": {"Vzz_1e21_V_per_m2": -1.9, "asymmetry": 0.63, "isotope": "91Zr", "quadrupole_coupling_size_MHz": 8.11, "highest_NQR_line_MHz": 2.28}, "Zr5": {"Vzz_1e21_V_per_m2": -2.73, "asymmetry": 0.19, "isotope": "91Zr", "quadrupole_coupling_size_MHz": 11.6, "highest_NQR_line_MHz": 3.46}, "Zr6": {"Vzz_1e21_V_per_m2": 2.54, "asymmetry": 0.63, "isotope": "91Zr", "quadrupole_coupling_size_MHz": 10.8, "highest_NQR_line_MHz": 3.03}, "Zr7": {"Vzz_1e21_V_per_m2": -4.01, "asymmetry": 0.12, "isotope": "91Zr", "quadrupole_coupling_size_MHz": 17.1, "highest_NQR_line_MHz": 5.11}, "Ti": {"Vzz_1e21_V_per_m2": 0.6, "asymmetry": 0.98, "isotope": "49Ti", "quadrupole_coupling_size_MHz": 3.61, "highest_NQR_line_MHz": 0.694}}}, "structure": {"cell": {"a": 9.8, "b": 7.643, "c": 9.815}, "sites": [["Hf", "2a", 0, 0, 0], ["Zr", "2b", 0.5, 0, 0.016], ["Zr", "2b", 0.5, 0, 0.5768], ["Zr", "4c", 0.2358, 0, 0.2284], ["Zr", "4c", 0.2617, 0, 0.7883], ["Zr", "4d", 0, 0.2136, 0.7253], ["Zr", "4e", 0.5, 0.2087, 0.2938], ["Zr", "8f", 0.2423, 0.2136, 0.5083], ["Ti", "2a", 0, 0, 0.444]], "relaxed_in": "r²SCAN", "starting_structure": "a calculated one from the Alexandria database"}, "ground_state": {"method": "r²SCAN", "program": "dft", "energy_above_hull_meV_per_atom": 73, "magnetic_order": "ferromagnetic"}, "notes_on_the_results": {"notes": ["At Hf, Zr1, Zr2, Zr3, Zr4, Zr5, Zr6 and Zr7, a coarser mesh of k-points may change the gradient by up to a quarter, or by 0.04 × 10²¹ V/m² where it is small.", "Where the asymmetry is near 1, Vzz's sign and axis say little."]}, "run_times": {"this_property": ["r²SCAN single point with electric field gradients, 2 runs (16 atoms, spin-polarised): 1.7 min (240 k-points) and 4.4 min (500 k-points) on 16 vCPUs (AMD EPYC)."]}}